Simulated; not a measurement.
{"formula": "Ni3Te4", "space_group": "C2/m", "property": "orbital make-up of the electronic states", "method": {"name": "r²SCAN, with Löwdin's projections of the states", "program": "our DFT code", "known_error": "In our tests on 61 crystals, our DFT code and VASP agreed within 0.05 eV on a centre and 1 point on a share nine times in ten, but another choice of orbitals often changes a share by 10 to 60% of itself, and typically moves a centre by 0.1 eV, or by 0.3 for an early metal's d and 0.7 for a metal's p."}, "notes": ["Our DFT code projects the states on free atoms' orbitals, made orthogonal by Löwdin's method, and our own script averages over energy, so counts and shares are approximate.", "A shell's centre is the mean energy of the middle 80% of its filled states, over all its element's atoms, and its marks are the means around their 10% and 90% points. Its count includes its share of the bonds, so a formally empty shell has one too.", "Energies are from the Fermi level, and states are counted down to −12 eV, or −17 for Te 5s and Te 5p. A shell may have gaps between its marks, so its centre is a mean and needn't be a level. Weight in a distant band can pull a mark far out, and the centre too.", "Densities of states are of both spins, and are converged to about 5%, except beside narrow peaks and in dips. Those at the Fermi level are averaged over about 0.1 eV, so beside a steep edge they take in its tail.", "The rest of the states lies in shells that aren't named, such as most elements' outer s, or in no orbital, as between the atoms. Most metals' empty p shells aren't projected on, so their neighbours' counts and shares take in part of that weight.", "These states are calculated without spin–orbit coupling, which would split Te 5p."], "structure": {"cell": {"a": 12.648, "b": 3.957, "c": 6.717, "beta": 121.93}, "sites": [["Ni", "2a", 0, 0, 0], ["Ni", "4i", 0.2531, 0, 0.2405], ["Te", "4i", 0.1239, 0, 0.7839], ["Te", "4i", 0.3693, 0, 0.706]], "relaxed_in": "r²SCAN", "starting_structure": "a calculated one from the Materials Project"}, "values": {"filled_shells": {"Ni 3d": {"electrons_per_atom": 8.9, "centre_eV": -2.24, "lower_mark_eV": -3.9, "upper_mark_eV": -1.0}, "Te 5s": {"electrons_per_atom": 1.9, "centre_eV": -12.11, "lower_mark_eV": -13.5, "upper_mark_eV": -7.4}, "Te 5p": {"electrons_per_atom": 4.2, "centre_eV": -4.08, "lower_mark_eV": -6.5, "upper_mark_eV": -1.1}}, "states_at_the_fermi_level_per_eV_per_atom": 0.54, "mean_states_per_eV_per_atom_in_ranges_from_the_fermi_level": {"−1.5 to 0 eV": 0.75, "−0.3 to 0 eV": 0.54, "0 to 0.3 eV": 0.61, "0 to 1.5 eV": 0.62}, "shares_at_the_fermi_level_percent": {"Te 5p": 47, "Ni 3d": 45, "Te 5s": 4, "the rest": 5}, "states_at_the_fermi_level_per_eV_per_atom_of_its_element": {"Ni 3d": 0.56, "Te 5s": 0.034, "Te 5p": 0.44}}, "ground_state": {"method": "r²SCAN", "program": "our DFT code", "energy_above_hull_meV_per_atom": 31, "magnetic_order": "none"}, "notes_on_the_results": {"notes": ["Within 1.5 eV of the Fermi level the density of states, per eV and atom and averaged over about 0.1 eV, is highest (1.28) at the lower end of that range. Within 1.5 eV of the Fermi level it is lowest (0.53) at −0.05 eV.", "The remaining notes are on the crystal's structure and ground state.", "The crystal lies 31 meV per atom above another structure of this formula, one built by analogy with a form of Ni₃Se₄, in space group Fd-3m."]}, "run_times": {"this_property": ["Our DFT code, r²SCAN single point with density of states (7 atoms, 10×10×10 k-mesh, 19×19×19 k-mesh for the density of states): 2.6 min on 16 vCPUs (Intel Xeon)."]}}